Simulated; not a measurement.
{"formula": "ThRu2Si2", "space_group": "I4/mmm", "property": "phonon spectrum", "method": {"name": "harmonic phonons by finite displacements in r²SCAN", "program": "The DFT code for the forces and phonopy 4.13 for the interpolation, with our own scripts for the force constants and sums", "known_error": "In our tests on crystals that r²SCAN makes metals without moments, the entropy at 298 K was typically 2% from the measured one and at worst 13% too low (13 crystals), the highest optical frequency at Γ, without any longitudinal shift, typically 4% and at worst 14% (14), and the zone's boundary wasn't tested."}, "notes": ["The force constants are from frozen waves at 10 distinct wavevectors, on a superlattice that is at least 11 Å across.", "The electrons are smeared by 0.15 eV, which weakens any anomaly that comes from the Fermi surface.", "The sums over the modes are given whether or not the crystal survives to each temperature, and leave out anharmonicity, thermal expansion and the electrons' part.", "The k-points can move a metal's low modes far: in our tests a denser mesh raised one by half in one metal, and made a large imaginary one real in another.", "An instability that the Fermi surface causes between the calculated wavevectors could be missed, as could a weak one to a uniform strain.", "The Debye temperature is that of a Debye spectrum with the same mean frequency, and can lie far from the usual one, which rests on the sound waves.", "The dispersion's lines are in the reciprocal axes of the conventional cell, and run from Γ up to the wave that doubles the primitive cell. A point with * is interpolated, which is least sure for the lowest branches, and can make a real mode imaginary.", "Wavevectors q are in the reciprocal axes of the conventional cell.", "The vibrations are calculated without spin–orbit coupling, which can shift them with such heavy atoms."], "values": {"has_imaginary_modes": false, "highest_frequency_cm-1": 394, "optical_frequencies_at_gamma_cm-1": [108, 108, 114, 168, 217, 217, 337, 367, 367, 381, 386, 386], "frequencies_at_zone_boundary_cm-1": {"q = (1/2, 0, 1/2)": [78, 86, 89, 108, 147, 158, 177, 216, 219, 322, 342, 367, 371, 377, 386], "q = (0, 0, 1)": [79, 79, 96, 103, 103, 150, 178, 200, 200, 335, 352, 369, 369, 377, 377], "q = (1/2, 1/2, 0)": [81, 81, 86, 119, 134, 184, 187, 187, 209, 327, 347, 357, 371, 375, 392]}, "dispersion_cm-1": {"(ζ, 0, 0)": {"ζ = 0": [0, 0, 0, 108, 108, 114, 168, 217, 217, 337, 367, 367, 381, 386, 386], "ζ = 1/4*": [59, 64, 85, 110, 122, 123, 175, 206, 227, 330, 352, 368, 379, 383, 384], "ζ = 1/2": [80, 84, 89, 127, 132, 161, 174, 214, 220, 321, 344, 369, 370, 377, 384], "ζ = 3/4*": [80, 82, 83, 129, 138, 147, 174, 190, 221, 321, 348, 371, 373, 374, 383], "ζ = 1": [79, 79, 96, 103, 103, 150, 178, 200, 200, 335, 352, 369, 369, 377, 377]}, "(ζ, ζ, 0)": {"ζ = 0": [0, 0, 0, 108, 108, 114, 168, 217, 217, 337, 367, 367, 381, 386, 386], "ζ = 1/8*": [39, 42, 72, 107, 111, 127, 168, 215, 220, 333, 358, 367, 382, 384, 385], "ζ = 1/4": [70, 75, 95, 106, 108, 169, 173, 208, 218, 328, 344, 365, 379, 382, 385], "ζ = 3/8*": [81, 82, 91, 114, 123, 178, 195, 200, 201, 327, 343, 361, 373, 378, 389], "ζ = 1/2": [81, 81, 86, 119, 134, 184, 187, 187, 209, 327, 347, 357, 371, 375, 392]}, "(0, 0, ζ)": {"ζ = 0": [0, 0, 0, 108, 108, 114, 168, 217, 217, 337, 367, 367, 381, 386, 386], "ζ = 1/4*": [27, 27, 43, 108, 108, 115, 170, 216, 216, 337, 368, 368, 377, 386, 386], "ζ = 1/2": [52, 52, 76, 107, 107, 122, 173, 212, 212, 337, 367, 369, 369, 383, 383], "ζ = 3/4*": [71, 71, 92, 105, 105, 140, 177, 205, 205, 336, 356, 369, 369, 379, 379], "ζ = 1": [79, 79, 96, 103, 103, 150, 178, 200, 200, 335, 352, 369, 369, 377, 377]}}, "density_of_states": {"bin_width_cm-1": 20, "percent_of_modes": [0, 0, 1, 8, 11, 6, 7, 3, 6, 7, 8, 2, 0, 0, 0, 0, 6, 7, 18, 9]}, "mean_frequency_cm-1": 228, "mean_frequency_by_element_cm-1": {"Th": 84, "Ru": 191, "Si": 336}, "debye_temperature_of_the_mean_frequency_K": 437, "widest_gap_cm-1": 90, "branch_groups": [{"branches": 3, "range_cm-1": [0, 96], "kinetic_energy_percent": {"Th": 92}}, {"branches": 6, "range_cm-1": [103, 228], "kinetic_energy_percent": {"Ru": 83, "Si": 13}}, {"branches": 6, "range_cm-1": [318, 394], "kinetic_energy_percent": {"Si": 86, "Ru": 14}}], "zero_point_energy_meV_per_atom": 42.3, "vibrational_free_energy_meV_per_atom": {"50 K": 42, "100 K": 39, "200 K": 24, "298 K": -1, "600 K": -117, "1000 K": -330}, "vibrational_entropy_J_per_K_mol_atoms": {"50 K": 2.6, "100 K": 8.7, "200 K": 19.8, "298 K": 28.2, "600 K": 44.5, "1000 K": 57.0}, "isochoric_heat_capacity_J_per_K_mol_atoms": {"50 K": 5.6, "100 K": 12.3, "200 K": 19.5, "298 K": 22.1, "600 K": 24.2, "1000 K": 24.7}, "isochoric_specific_heat_at_298_K_J_per_g_K": 0.226, "mean_on_site_force_constant_N_per_m": {"Th": 105, "Ru": 252, "Si": 196}, "rms_displacement_along_one_axis_at_298_K_Å": {"Th": 0.071, "Ru": 0.058, "Si": 0.066}, "rms_displacement_along_one_axis_at_0_K_Å": {"Th": 0.03, "Ru": 0.032, "Si": 0.045}, "rms_displacement_by_axis_at_298_K_Å": {"Th": {"c": 0.074, "perpendicular to c": 0.07}, "Ru": {"c": 0.068, "perpendicular to c": 0.053}, "Si": {"c": 0.07, "perpendicular to c": 0.064}}}, "structure": {"cell": {"a": 4.209, "c": 9.744}, "sites": [["Th", "2a", 0, 0, 0], ["Ru", "4d", 0, 0.5, 0.25], ["Si", "4e", 0, 0, 0.3664]], "relaxed_in": "r²SCAN", "starting_structure": "a calculated one from the Materials Project"}, "ground_state": {"method": "r²SCAN", "program": "dft", "energy_above_hull_meV_per_atom": 0, "magnetic_order": "none"}, "notes_on_the_results": {"notes": ["The zone's boundary is listed only where a wave doubles the cell. The softest mode there has 99% of its kinetic energy on Th, and moves the atoms mostly along c. Th moves furthest."]}, "run_times": {"this_property": ["r²SCAN single point (5 atoms, 1,152 k-points): 10 s on 4 vCPUs (Intel Xeon).", "r²SCAN single point, 35 runs: from 14 s (5 atoms, 1,152 k-points) to 1.9 min (20 atoms, 288 k-points) on 16 vCPUs, summing to 32 min.", "phonopy, phonon spectrum and thermal properties from given force constants (5 atoms): 1 s on 4 vCPUs (AMD EPYC).", "phonopy, phonon density of states from given force constants (5 atoms): 1 s on 4 vCPUs (AMD EPYC).", "phonopy, phonon dispersion from given force constants (5 atoms): 1 s on 4 vCPUs (AMD EPYC).", "Together these used 8.6 vCPU-hours."]}}